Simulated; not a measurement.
{"formula": "Cs3CeHo2Te6", "space_group": "C2/m", "property": "relaxed structure and formation energy", "method": {"name": "r²SCAN+rVV10", "program": "our DFT code", "known_error": "On compounds with a large volume per atom in our tests, it missed measured formation enthalpies by 0.06 eV per atom and volumes by 1.7% on average. Its competing phases and elements may have used any of our builds. Put on one zero, their energies agreed within 0.13 meV per atom in nine of ten, but about one magnetic run in fifty ended in another state."}, "notes": ["A learned potential took the relaxation's first steps, and DFT finished it. No distortion of lower symmetry was looked for, except any that an order of spins or orbitals brings, so the crystal may be unstable against one.", "The hull is built from a list of measured and predicted phases of these elements, in the same method. Most of those were relaxed by a learned potential and then loosely by DFT, which in a few left the potential's cell as it was.", "A label such as Cs1 counts that element's sites, in the structure's order.", "The formation energy is relative to bcc Cs, fcc Ce, hcp Ho (taken without spin, though weak 5d moments would lower that metal by about 20 meV per atom in r²SCAN with 4f frozen) and trigonal Te.", "Our list of phases has no other structure of this formula, so none was compared.", "Ho is calculated as trivalent, with its 4f electrons held in the core, so their moment and levels are left out. Its PAW file is pslibrary's, regenerated with an added f projector that was set by agreement with VASP.", "Holding 4f in the core leaves false steps in formation energy from one lanthanide to the next. The energy above the hull mostly cancels these steps. r²SCAN leaves the 4f electron of trivalent Ce at the Fermi level, which can make an insulator a metal. A partly filled 4f shell has several states in r²SCAN, and a calculation can end in one that is up to 0.1 eV per atom above the lowest. A frozen 4f shell overstates the lanthanides' contraction. In our r²SCAN tests against measured cells, insulators' volumes were typically 2% too large with Pr or Nd and 1 to 2% too small with Dy to Tm, against 0.5% too large with Y, La or Lu.", "r²SCAN+rVV10 can choose the wrong magnetic order, or give one to a crystal that really has none.", "The moment on Ce is the spin alone, without the orbital moment, which opposes the spin and is usually larger."], "caution": "Some of these results are doubtful; see the notes after them.", "values": {"formation_energy_eV_per_atom": -1.658, "energy_above_hull_meV_per_atom": 4, "band_gap_eV": 1.0, "gap_is_direct": true, "least_direct_gap_eV": 1.0, "density_g_per_cm3": 5.71, "volume_Å3_per_atom": 39.58, "magnetic_order_without_the_4f_moments_of_Ho": "antiferromagnetic", "kind_of_order_is_decided_in_this_method": true, "net_moment_without_the_4f_moments_of_Ho_μB_per_formula_unit": 0.0, "dimensions_of_bonding": 3, "is_polar": false, "nearest_neighbours_Å": {"Ho–Te": 3.09, "Ce–Te": 3.19, "Cs–Te": 3.73}, "neighbours": {"Cs1": "6 Te (2 at 3.73 and 4 at 3.81 Å)", "Cs2": "6 Te (2 at 3.75, 2 at 3.79 and 2 at 3.81 Å)", "Ce": "6 Te (2 at 3.19 and 4 at 3.20 Å) [CeTe₆ octahedron, angles 86 to 94°]", "Ho": "6 Te (4 at 3.09 and 2 at 3.10 Å) [HoTe₆ octahedron, angles 85 to 93°]", "Te1": "2 Ho at 3.09 Å, 1 Ce at 3.19 Å and 3 Cs (1 at 3.73 and 2 at 3.79 Å)", "Te2": "2 Ho at 3.09 and 3.10 Å, 1 Ce at 3.20 Å and 3 Cs (1 at 3.75 and 2 at 3.81 Å)"}, "lowest_mixture_of_other_formulas": [{"formula": "CsHoTe2", "space_group": "P6_3/mmc", "share_of_atoms": 0.667, "formation_energy_eV_per_atom": -1.654, "structure_is_by_analogy": true}, {"formula": "CsCeTe2", "space_group": "R-3m", "share_of_atoms": 0.333, "formation_energy_eV_per_atom": -1.679, "structure_is_by_analogy": true}], "energy_above_that_mixture_meV_per_atom": 4}, "structure": {"cell": {"a": 7.871, "b": 13.634, "c": 9.232, "beta": 106.52}, "sites": [["Cs", "2a", 0, 0, 0], ["Cs", "4g", 0, 0.3371, 0], ["Ce", "2d", 0, 0.5, 0.5], ["Ho", "4h", 0, 0.1671, 0.5], ["Te", "4i", 0.2196, 0, 0.6911], ["Te", "8j", 0.2364, 0.328, 0.6929]], "relaxed_in": "r²SCAN+rVV10", "before_relaxation": {"source": "a calculated one from the Alexandria database", "space_group": "C2/m", "cell": {"a": 7.978, "b": 13.818, "c": 9.303, "beta": 106.63}, "sites": [["Cs", "2a", 0, 0, 0], ["Cs", "4g", 0, 0.3356, 0], ["Ce", "2d", 0, 0.5, 0.5], ["Ho", "4h", 0, 0.1669, 0.5], ["Te", "4i", 0.2202, 0, 0.6897], ["Te", "8j", 0.2351, 0.3285, 0.6906]]}}, "notes_on_the_results": {"notes": ["Through its 6 Te, Ce shares edges with 6 Ho. Through its 6 Te, Ho shares edges with 3 Ce and 3 Ho. That count leaves out Cs.", "Its gap is called direct or indirect in the zone of the magnetic cell, which is twice as large as the crystal's primitive cell and folds its bands. The calculation leaves out spin–orbit coupling, which may narrow its gap. In our tests on 257 tellurides, it took 0.2 eV off the gap in the median, and up to 0.6.", "Its bands and formation energy have no values with spin–orbit coupling, since VASP, which has to add it for this crystal, doesn't find our DFT code's gap, or its lack of one.", "Beside the open 4f shell of trivalent Ce, the gap in r²SCAN+rVV10 usually opens at the 4f levels, and one of this size was typically a third of HSE06's in our tests."]}, "run_times": {"relaxation_and_ground_state": ["The learned potential PET-OMat, first guess at the structure, which DFT may not use (12 atoms): 11 s on 4 vCPUs (Intel Xeon).", "Our DFT code, r²SCAN+rVV10 single point, 5 runs (12 atoms, spin-polarised): from 24 s (18 k-points, light settings) to 2.8 min (3×3×3 k-mesh) on 4 vCPUs, summing to 6.6 min.", "Our DFT code, r²SCAN+rVV10 single point, 3 runs (24 atoms, spin-polarised, light settings): from 20 s (8 k-points) to 36 s (9 k-points) on 16 vCPUs (AMD EPYC), summing to 85 s.", "Our DFT code, r²SCAN+rVV10 single point (24 atoms, 48 k-points, spin-polarised): 6.0 min on 32 vCPUs (Intel Xeon).", "Our DFT code, r²SCAN+rVV10 relaxation, 3 runs (12 atoms, spin-polarised): from 1.9 min (3×3×3 k-mesh, 6 steps) to 2.5 min (100 k-points, 2 steps) on 16 vCPUs, summing to 6.4 min.", "Our DFT code, r²SCAN+rVV10 relaxation (24 atoms, 48 k-points, spin-polarised, 2 steps): 7.7 min on 32 vCPUs (Intel Xeon).", "Our DFT code, r²SCAN+rVV10 single point (12 atoms, 18 k-points, light settings): 8 s on 4 vCPUs (AMD EPYC).", "Our DFT code, r²SCAN+rVV10 single point, 2 runs (24 atoms, spin-polarised, light settings): 14 s (12 k-points) and 44 s (8 k-points) on 16 vCPUs.", "Our DFT code, r²SCAN+rVV10 relaxation (24 atoms, 48 k-points, spin-polarised, 2 steps): 70 s on 16 vCPUs (AMD EPYC).", "Our DFT code, r²SCAN+rVV10 single point with band energies, 2 runs (24 atoms, 48 k-points, spin-polarised): 98 s (bands at 28 k-points) and 99 s (bands at 36 k-points) on 16 vCPUs (AMD EPYC)."]}}